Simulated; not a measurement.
{"formula": "Ti5MoIr4", "space_group": "P4/mmm", "property": "Mössbauer parameters", "of": {"nucleus": "193Ir"}, "method": {"name": "r²SCAN", "program": "dft", "known_error": "These runs use's own PAW data, which differ from the ground state's."}, "notes": ["Spin–orbit coupling is left out, which can move the gradients at and beside Ir. In our tests it moved some heavy elements' by next to nothing, and Bi's in Bi₂Se₃ by over half."], "structure": {"cell": {"a": 3.146, "c": 15.199}, "sites": [["Ti", "1a", 0, 0, 0], ["Ti", "2g", 0, 0, 0.1993], ["Ti", "2g", 0, 0, 0.4017], ["Mo", "1d", 0.5, 0.5, 0.5], ["Ir", "2h", 0.5, 0.5, 0.0978], ["Ir", "2h", 0.5, 0.5, 0.2941]], "relaxed_in": "r²SCAN", "starting_structure": "a calculated one from the Alexandria database"}, "values": {"sites": {"Ir1": {"isomer_shift_mm_per_s": 1.35, "quadrupole_splitting_mm_per_s": -1.8, "Vzz_1e21_V_per_m2": -11.7, "asymmetry": 0, "Vzz_axis": "along c (towards a neighbouring Ir)"}, "Ir2": {"isomer_shift_mm_per_s": 1.33, "quadrupole_splitting_mm_per_s": -2.82, "Vzz_1e21_V_per_m2": -18.3, "asymmetry": 0, "Vzz_axis": "along c"}}, "mean_isomer_shift_mm_per_s": 1.34}, "ground_state": {"method": "r²SCAN", "program": "dft", "energy_above_hull_meV_per_atom": 98, "magnetic_order": "none"}, "notes_on_the_results": {"notes": ["The parameters are for atoms at rest. Velocities are for the γ ray of 73 keV. The splitting has the sign of eQVzz, for the ground level's tabulated quadrupole moment Q of +751 mb (Stone, IAEA, INDC(NDS)-0833, 2021). A site's number counts its element's sites in the structure's order.", "By Löwdin's projections in the DFT code, Ir1's d orbitals hold 8.02 electrons, and dxy + dx²−y² − (dxz + dyz)/2 − dz² is +0.06, with z along the axis of Vzz; Ir2's d orbitals hold 8.02 electrons, and dxy + dx²−y² − (dxz + dyz)/2 − dz² is +0.03, with z along the axis of Vzz. These counts move charge from anions to cations, so they compare only between sites with like neighbours, and to about 0.03 electron. A positive imbalance makes Vzz more positive, but uneven p orbitals, which aren't counted, often outweigh it.", "The isomer shift is against Ir metal, from the density at the nucleus by a straight line that is fitted to the measured shifts of 7 sites. So few sites make the known error itself unsure, and five of them are complex ions, which we calculated in salts of our own choice."]}, "run_times": {"this_property": ["r²SCAN single point with electric field gradients (10 atoms, 2,592 k-points): 2.2 min on 4 vCPUs (Intel Xeon).", "r²SCAN single point with electric field gradients on a coarser k-mesh as a check (10 atoms, 1,176 k-points): 75 s on 4 vCPUs (Intel Xeon).", "r²SCAN single point (10 atoms, 576 k-points): 36 s on 4 vCPUs (Intel Xeon).", "Together these used 16 vCPU-minutes."]}}